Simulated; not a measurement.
{"formula": "PuBr2Cl2", "space_group": "Cmmm", "property": "effective masses", "method": {"name": "r²SCAN+rVV10 without spin–orbit coupling or phonons, as the bare bands' conductivity masses, averaged over each edge's carriers at 300 K", "program": "The DFT code and BoltzTraP2 26.3.1"}, "notes": ["A carrier's mass is the harmonic mean over directions.", "The distance to the next band is the least at one k-point, among the states within 0.1 eV of the edge.", "A density-of-states mass is that of one band with both spins which would hold as many carriers.", "The moments are held in their order, which a real crystal may have lost at 300 K. Another order, even of nearly the same energy, can halve or double a heavy mass.", "In reality an actinide's 5f bands are much changed by spin–orbit coupling and by correlation, which are left out, so the figures for any edge that is made of them are only a rough guide.", "Coordinates of k are in the reciprocal axes of the conventional cell.", "The remaining notes are on the crystal's structure and ground state.", "A partly filled 5f shell has several states in r²SCAN, and a calculation can end in one that is up to 0.1 eV per atom above the lowest, with another gap and another ranking of the magnetic orders.", "r²SCAN puts the filled 5f levels of plutonium too high and the empty ones too low, so the real gap may be much wider than r²SCAN's, as it was by 1.5 to 2 eV in our tests of three dioxides.", "With spin–orbit coupling a gap in r²SCAN+rVV10 is usually too narrow, so it needn't be nearer the real one than the gap without.", "r²SCAN+rVV10 can choose the wrong magnetic order, or give one to a crystal that really has none."], "caution": "Some of these results are doubtful; see the notes after them.", "values": {"electron_mass_mₑ": 4.2, "electron_masses_by_direction_mₑ": {"along c": 2.5, "along b": 4.9, "along a": 8.8}, "electron_density_of_states_mass_mₑ": 4.7, "effective_density_of_conduction_states_at_300_K_per_cm3": 2.5e+20, "conduction_bottom_at": "zone-boundary point k = (0.5, 0.5, 0.5)", "distance_to_the_next_conduction_band_of_its_spin_eV": 0.0, "distance_to_the_conduction_bottom_of_the_other_spin_eV": 1.29, "hole_mass_mₑ": 3.7, "hole_masses_by_direction_mₑ": {"along b": 1.9, "along a": 7.5, "along c": 7.6}, "hole_density_of_states_mass_mₑ": 2.7, "effective_density_of_valence_states_at_300_K_per_cm3": 1.1e+20, "valence_top_at": "Γ", "distance_to_the_next_valence_band_of_its_spin_eV": 0.21, "distance_to_the_valence_top_of_the_other_spin_eV": 0.41}, "structure": {"cell": {"a": 8.383, "b": 8.68, "c": 4.31}, "sites": [["Pu", "2a", 0, 0, 0], ["Br", "4h", 0.2192, 0, 0.5], ["Cl", "4i", 0, 0.2877, 0]], "relaxed_in": "r²SCAN+rVV10", "starting_structure": "a calculated one from the Open Quantum Materials Database"}, "ground_state": {"method": "r²SCAN+rVV10", "program": "dft", "energy_above_hull_meV_per_atom": 64, "magnetic_order": "ferromagnetic", "kind_of_order_is_decided_in_this_method": false}, "notes_on_the_results": {"notes": ["HSE06 puts the valence top at zone-boundary point k = (0, 1, 0.5), so the holes' masses may differ from these.", "The gap of these bands, 0.96 eV, is well under HSE06's, 2.12, so their edges may be other states than the real ones, or have other shapes.", "The remaining notes are on the crystal's structure and ground state.", "The crystal's relaxation began in space group Immm with 10 atoms in the primitive cell, and ended within 0.03 Å of the higher symmetry of space group Cmmm.", "The ground state's moments on plutonium are the spins alone, without the orbital moments that spin–orbit coupling brings. The real moments on plutonium, and their order, may be quite different, or they may vanish.", "The magnetic order is undecided, since the lowest states are too close to rank with confidence.", "The gap depends on the order: in r²SCAN+rVV10 and on the same k-points, another state, with opposed spins and no net moment, has a gap that is 0.09 eV wider."], "on_the_method": {"known_error": "We have no test on magnets or on bands as narrow as its electrons' and holes', whose masses depend strongly on the functional, and whose real carriers often hop as small polarons."}}, "run_times": {"this_property": ["r²SCAN+rVV10 single point with band energies, 5 runs (5 atoms, 216 k-points, spin-polarised): from 15 s (bands at 72 k-points) to 21 s (bands at 320 k-points) on 16 vCPUs, summing to 93 s.", "BoltzTraP2, band interpolation and Boltzmann transport (5 atoms, 8 bands, 476 irreducible k-points): 10 s on 4 vCPUs (Intel Xeon).", "Together these used 25 vCPU-minutes."]}}